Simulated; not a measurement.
{"formula": "AgVO3", "space_group": "Cm", "property": "electronic permittivity and Born charges", "method": {"name": "HSE06 perturbation theory, with the ions held, on the structure from r²SCAN", "program": "dft", "known_error": "In our tests of HSE06 on 19 crystals without moments, the electronic permittivity was typically 2% from the measured one, and at worst 35% too low."}, "notes": ["The indices and the reflectance, at normal incidence, hold well below the gap and above the vibrations, and the polarisability is by Clausius and Mossotti's relation. A single permittivity is a mean over directions, and the single index and the reflectance follow from the mean electronic permittivity. The principal indices are listed lowest first, and the birefringence is their spread.", "Tensors have x along a and y in the plane of a and b, and a Born tensor is that of the atom at its site's listed position, with a row for each direction of the field. An element's sites are numbered in the structure's order.", "The structure's stability wasn't tested in HSE06.", "The remaining notes are on the crystal's structure and ground state.", "r²SCAN puts Cu's and Ag's filled d levels too high, so such a compound's gap is typically 0.8 to 1.5 eV too narrow, and can close."], "values": {"electronic_permittivity": 5.21, "refractive_index": 2.28, "principal_refractive_indices": [2.195, 2.322, 2.33], "birefringence": 0.136, "reflectance_below_the_gap": 0.153, "electronic_polarisability_Å3_per_formula_unit": 8.69, "electronic_permittivity_tensor": [[5.2, 0, 0.3], [0, 5.39, 0], [0.3, 0, 5.05]], "born_charges_e": [{"site": "Ag1", "mean": 1.27, "tensor": [[1.16, 0, -0.06], [0, 1.35, 0], [0.23, 0, 1.3]]}, {"site": "Ag2", "mean": 1.28, "tensor": [[1.18, 0, -0.04], [0, 1.36, 0], [0.24, 0, 1.32]]}, {"site": "Ag3", "mean": 1.37, "tensor": [[1.52, 0, -0.03], [0, 1.13, 0], [-0.5, 0, 1.48]]}, {"site": "Ag4", "mean": 1.36, "tensor": [[1.55, 0, -0.19], [0, 1.24, 0], [-0.1, 0, 1.3]]}, {"site": "V1", "mean": 4.92, "tensor": [[5.05, 0, 1.4], [0, 5.6, 0], [0.68, 0, 4.12]]}, {"site": "V2", "mean": 5.32, "tensor": [[4.61, 0, -0.41], [0, 6.79, 0], [0.34, 0, 4.56]]}, {"site": "V3", "mean": 5.15, "tensor": [[4.41, 0, -0.42], [0, 6.8, 0], [0.23, 0, 4.25]]}, {"site": "V4", "mean": 5.06, "tensor": [[4.93, 0, 1.39], [0, 6.04, 0], [0.59, 0, 4.23]]}, {"site": "O1", "mean": -1.83, "tensor": [[-3.55, 0, 0.58], [0, -1.01, 0], [0.15, 0, -0.92]]}, {"site": "O2", "mean": -2.87, "tensor": [[-0.99, 0, -0.31], [0, -5.69, 0], [-0.36, 0, -1.92]]}, {"site": "O3", "mean": -2.0, "tensor": [[-2.39, 0, -1.83], [0, -0.84, 0], [-1.02, 0, -2.77]]}, {"site": "O4", "mean": -2.78, "tensor": [[-1.39, 0, 0.02], [0, -5.12, 0], [0.04, 0, -1.83]]}, {"site": "O5", "mean": -1.78, "tensor": [[-1.2, 0, 0.6], [0, -1.08, 0], [0.48, 0, -3.07]]}, {"site": "O6", "mean": -1.73, "tensor": [[-2.91, 0, 0.19], [0, -1.32, 0], [-0.06, 0, -0.96]]}, {"site": "O7", "mean": -1.67, "tensor": [[-2.84, 0, 0.2], [0, -1.26, 0], [-0.07, 0, -0.91]]}, {"site": "O8", "mean": -1.76, "tensor": [[-1.15, 0, 0.49], [0, -1.27, 0], [0.36, 0, -2.84]]}, {"site": "O9", "mean": -2.66, "tensor": [[-1.39, 0, -0.01], [0, -4.79, 0], [-0.02, 0, -1.79]]}, {"site": "O10", "mean": -2.02, "tensor": [[-2.2, 0, -1.71], [0, -1.23, 0], [-0.96, 0, -2.62]]}, {"site": "O11", "mean": -2.86, "tensor": [[-0.9, 0, -0.41], [0, -5.67, 0], [-0.4, 0, -2.02]]}, {"site": "O12", "mean": -1.79, "tensor": [[-3.48, 0, 0.56], [0, -1.0, 0], [0.14, 0, -0.9]]}]}, "structure": {"cell": {"a": 18.106, "b": 3.553, "c": 8.012, "beta": 104.64}, "sites": [["Ag", "2a", 0, 0, 0], ["Ag", "2a", 0.0988, 0, 0.7311], ["Ag", "2a", 0.2973, 0, 0.9079], ["Ag", "2a", 0.5508, 0, 0.3697], ["V", "2a", 0.2294, 0, 0.4303], ["V", "2a", 0.4205, 0, 0.6383], ["V", "2a", 0.6772, 0, 0.0944], ["V", "2a", 0.8719, 0, 0.3021], ["O", "2a", 0.1428, 0, 0.4645], ["O", "2a", 0.2005, 0, 0.1529], ["O", "2a", 0.2894, 0, 0.6247], ["O", "2a", 0.3601, 0, 0.3651], ["O", "2a", 0.4279, 0, 0.8517], ["O", "2a", 0.5129, 0, 0.6302], ["O", "2a", 0.5852, 0, 0.104], ["O", "2a", 0.6712, 0, 0.8814], ["O", "2a", 0.7389, 0, 0.3607], ["O", "2a", 0.8126, 0, 0.1024], ["O", "2a", 0.8989, 0, 0.575], ["O", "2a", 0.9587, 0, 0.27]], "relaxed_in": "r²SCAN", "starting_structure": "a calculated one from the Materials Project"}, "ground_state": {"method": "r²SCAN", "program": "dft", "energy_above_hull_meV_per_atom": 0, "magnetic_order": "none"}, "run_times": {"this_property": ["HSE06 single point (20 atoms, 25 k-points): 32 s on 16 vCPUs (AMD EPYC).", "HSE06 DFPT permittivity and Born charges with their ground state (20 atoms, 25 k-points): 9.7 min on 16 vCPUs (AMD EPYC).", "Together these used 2.7 vCPU-hours."]}}